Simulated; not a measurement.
{"title": "NH₃(g) → NH₂* + H*, at the two atoms of one dimer (bare C and bare C) on otherwise H-covered diamond(001)-2×1", "sort": "dissociative adsorption", "process": "epitaxy on diamond from the vapour, or its doping, pretreatment or contamination", "equation": "NH₃(g) → NH₂* + H*", "surface": "H-covered diamond(001)-2×1: rows of dimers, eight to a cell. Each dangling bond bears H, except at the reacting site. The site is the two atoms of one dimer (C and C), which are bare. What it costs to uncover a site isn't counted. In the equation, * marks a group on the surface.", "molecules": ["ammonia"], "series": [{"series": "dissociative adsorption, as the crystal changes (reaction: NH₃(g) → NH₂* + H*; face: (001)-2×1; cover of the other sites: H; site: the two atoms of one dimer)", "what_changes": "the crystal", "here": "diamond, at the two atoms of one dimer (bare C and bare C)"}, {"series": "dissociative adsorption, as the reaction changes (crystal: diamond; face: (001)-2×1; cover of the other sites: H; at the two atoms of one dimer (bare C and bare C))", "what_changes": "the reaction", "here": "NH₃(g) → NH₂* + H*"}, {"series": "dissociative adsorption, as the face changes (reaction: NH₃(g) → NH₂* + H*; crystal: diamond; cover of the other sites: H)", "what_changes": "the face", "here": "(001)-2×1, at the two atoms of one dimer (bare C and bare C)"}], "method": {"slab": "The slab has 7 atomic layers, and was built at the bulk's r²SCAN+rVV10 lattice constants. Its lowest two layers are held, as is the underside's ending of H on dimers. The top's reconstruction and cover were chosen, and weren't tested against others. For this record DFT relaxed all but the 48 held atoms of the slab's 142 (C₁₁₂H₃₀), in a periodic cell of 10.06 by 10.06 Å at 90° (1.01 nm²) that is 22.5 Å high.", "dft": "Plane-wave PAW DFT in our DFT code, with a cutoff of 510 eV (around which the plane waves fade out), a 2×2 mesh of k-points shifted from Γ by 0.5 and 0.5 of a step, Gaussian smearing of 0.02 eV and a dipole correction. Each gas is one molecule in a box, at the same cutoff. Structures were converged on r²SCAN+rVV10's own forces, to 0.03 eV/Å unless a doubt says otherwise, by our optimiser, in which a learned potential only chooses the next point. Each energy is then a single point with a search for lower electronic states, magnetic ones included. The values in HSE06-D3(BJ), rev-vdW-DF2, RPBE and ωB97M-V are such single points on r²SCAN+rVV10's structures, and not those methods' own minima or saddles. RPBE has no dispersion term, so can put a state that dispersion binds, as it does a large adsorbed molecule, far too high.", "search": "Paths were searched with the potential PET-MAD (PET-MAD-S 1.6, learned from r²SCAN without spin), with D3(BJ) added. From 2 choices of reacting atoms it relaxed 100 poses with the bonds half made, tried to climb from 6 of them to saddles, and drove the bonds from 10 other starts, and found 16 paths, repeats included. 2 of the lowest paths were then tried in DFT. The record gives one that runs downhill from the gas if there is one, and otherwise the lowest, preferring those without side reactions. Each saddle has a negative curvature in DFT, and was followed down on both sides. A lower path, or another reaction altogether, may exist. Any barrier between the gas and the path's start wasn't searched for in DFT.", "clusters": "A value “on a cluster” is the slab's in ωB97M-V, plus the named method's less ωB97M-V's on C9H15N, which is cut from each structure around the reacting atoms, with H on its 12 cut bonds. A gas is its own cluster. Those runs are our DFT code's, all-electron and scalar-relativistic, with the functionals in x2c-TZVPPall with added diffuse functions, and with no counterpoise correction. CCSD(T) is on restricted Hartree–Fock orbitals, with a frozen core and frozen natural orbitals, in x2c-TZVPPall, and MP2 adds the step to x2c-QZVPPall with diffuse functions, without extrapolating. Whatever the cluster leaves out, such as most of a molecule's binding by dispersion, stays the hybrid's. As a test of the cut, the change from r²SCAN+rVV10 to ωB97M-V in the barrier differs by 0.04 eV between cluster and slab, or 7% of that value.", "zero_point_terms": "They are harmonic, from the vibrations of 10 atoms at and around the reacting bonds, with all the others held. Each is for r²SCAN+rVV10's own states, and needn't suit a method whose value is between others.", "warnings": "The optimiser's points go through the program's interface for dynamics, which can warn of a trajectory's energy whenever the search jumps to an unrelated structure. A real change of electronic state at a given structure shows against its single point, and is then listed as a doubt."}, "known_errors": ["This sort of step missed our check against measurements. Against 3 measured activation energies of hydrides' and HCl's sticking on Si(001) and Ge(001), with zero-point terms added and the lowest of our mechanisms for each, r²SCAN+rVV10 was off by 0.33 eV on average (98% of their mean size), and too low in each. On the same structures the error was 0.26 eV (77%) in HSE06-D3(BJ), 0.21 eV (62%) in rev-vdW-DF2, 0.19 eV (57%) in RPBE. An apparent activation energy of sticking is only a rough measure of the saddle's energy from the gas.", "In 94 random steps of this kind, a second search with two to four times the tries found a path more than 0.1 eV lower, or one with no barrier, in 6, where barriers averaged 1.0 eV. Six slower ones hadn't ended, and neither search can find a mechanism that wasn't among its routes.", "On our structures, mostly of non-metals, VASP's single points repeated 133 of r²SCAN+rVV10's barriers to 0.008 eV on average (1% of their mean size), and 159 reaction energies to 0.012 eV (1%). A finer k-mesh moved such values by under 0.01 eV on average (under 1%), and by 0.17 eV at most.", "Energies are electronic ones, extrapolated to no smearing, with no zero-point, thermal or entropy terms and no spin–orbit coupling. They hold for this slab and coverage, and the slab's size wasn't varied for this case."], "reacting_bonds": {"site_and_mechanism": "NH₂ goes to a surface C atom and H to the other", "bonds_to_form": ["N143–C7", "H144–C6"], "bonds_to_break": ["N143–H144"]}, "outcome": "One saddle was found on the path.", "values": [{"quantity": "barrier", "definition": "The energy of the saddle less that of the path's start.", "eV": {"r²SCAN+rVV10": 0.55, "CCSD(T) on a cluster": 0.79, "HSE06-D3(BJ)": 0.61, "rev-vdW-DF2": 0.53, "RPBE": 0.9, "ωB97M-V": 0.62}, "agreement": "The slab's 4 methods with dispersion span 0.09 eV, or 16% of r²SCAN+rVV10's value.", "zero_point_term_to_add_eV": {"r²SCAN+rVV10": 0.05}}, {"quantity": "saddle's energy from the gas", "definition": "The energy of the saddle less that of the reactants apart. It's negative where the saddle lies below the gas's level.", "eV": {"r²SCAN+rVV10": 0.32, "CCSD(T) on a cluster": 0.56, "HSE06-D3(BJ)": 0.38, "rev-vdW-DF2": 0.31, "RPBE": 0.89, "ωB97M-V": 0.39}, "agreement": "The slab's 4 methods with dispersion agree on the sign, and span 0.08 eV, or 25% of r²SCAN+rVV10's value. RPBE, without dispersion, has the same sign as r²SCAN+rVV10.", "zero_point_term_to_add_eV": {"r²SCAN+rVV10": 0.08}}, {"quantity": "reverse barrier", "definition": "The energy of the saddle less that of the path's end.", "eV": {"r²SCAN+rVV10": 3.23, "CCSD(T) on a cluster": 3.39, "HSE06-D3(BJ)": 3.37, "rev-vdW-DF2": 3.02, "RPBE": 2.95, "ωB97M-V": 3.41}, "agreement": "The slab's 4 methods with dispersion span 0.39 eV, or 12% of r²SCAN+rVV10's value.", "zero_point_term_to_add_eV": {"r²SCAN+rVV10": -0.08}}, {"quantity": "adsorption energy", "definition": "The energy of the path's start less that of the reactants apart. It's negative where the gas binds, before it reacts. Only places near the reacting sites were searched.", "eV": {"r²SCAN+rVV10": -0.23, "CCSD(T) on a cluster": -0.22, "HSE06-D3(BJ)": -0.23, "rev-vdW-DF2": -0.21, "RPBE": 0.0, "ωB97M-V": -0.23}, "agreement": "The slab's 4 methods with dispersion agree on the sign, and span 0.02 eV, or 9% of r²SCAN+rVV10's value.", "zero_point_term_to_add_eV": {"r²SCAN+rVV10": 0.03}}, {"quantity": "reaction energy", "definition": "The energy of the path's end less that of the reactants apart. It's negative where the step releases energy. The product is the minimum in which this path ends, and may not be the lowest.", "eV": {"r²SCAN+rVV10": -2.9, "CCSD(T) on a cluster": -2.83, "HSE06-D3(BJ)": -2.99, "rev-vdW-DF2": -2.7, "RPBE": -2.06, "ωB97M-V": -3.02}, "agreement": "The slab's 4 methods with dispersion agree on the sign, and span 0.32 eV, or 11% of r²SCAN+rVV10's value. RPBE, without dispersion, has the same sign as r²SCAN+rVV10.", "zero_point_term_to_add_eV": {"r²SCAN+rVV10": 0.15}}, {"quantity": "reaction energy to the lowest product found", "definition": "The same equation's energy, to the lowest product of a separate search over sites and conformers, which a learned potential proposed and DFT relaxed. No path to that product was calculated. This case's series take this value. Its route or site, before it relaxed: NH₂ goes to a surface C atom and H to the other. In it C6 is bonded to H144, C26, C22 and C7; C7 is bonded to N143, C27, C23 and C6; N143 is bonded to H145, H146 and C7; H144 is bonded to C6.", "eV": {"r²SCAN+rVV10": -3.0, "HSE06-D3(BJ)": -3.09, "rev-vdW-DF2": -2.81, "RPBE": -2.17, "ωB97M-V": -3.12}, "agreement": "The slab's 4 methods with dispersion agree on the sign, and span 0.31 eV, or 10% of r²SCAN+rVV10's value. RPBE, without dispersion, has the same sign as r²SCAN+rVV10."}], "rate_constants": {"about": "log₁₀ of rates in s⁻¹ over one saddle at one site, by harmonic transition-state theory. Each takes its method's energies, and r²SCAN+rVV10's quantum vibrations of the atoms that the zero-point terms cover, with those under 50 cm⁻¹ raised to that. The spread is that of the methods with dispersion. It isn't the whole error, since tunnelling, other paths, anharmonic motion and the other atoms' entropy are left out. None is given where a barrier is too low for the theory, or from a molecule that the method binds by under 3kT. They haven't been checked against measurements, and aren't rates of growth or etching.", "tables": [{"of": "From the gas over the saddle. It's for a free site and an ideal gas at 1 Torr, and holds while adsorbed molecules mostly desorb again. None is given where they would mostly fill the site.", "rates": [{"celsius": 700, "log10_per_second": {"r²SCAN+rVV10": 0.5, "CCSD(T) on a cluster": -0.7, "HSE06-D3(BJ)": 0.2, "rev-vdW-DF2": 0.6, "RPBE": -2.4, "ωB97M-V": 0.2}, "spread_in_decades": 1.3}, {"celsius": 900, "log10_per_second": {"r²SCAN+rVV10": 1.0, "CCSD(T) on a cluster": -0.1, "HSE06-D3(BJ)": 0.7, "rev-vdW-DF2": 1.0, "RPBE": -1.5, "ωB97M-V": 0.7}, "spread_in_decades": 1.1}, {"celsius": 1100, "log10_per_second": {"r²SCAN+rVV10": 1.3, "CCSD(T) on a cluster": 0.4, "HSE06-D3(BJ)": 1.1, "rev-vdW-DF2": 1.3, "RPBE": -0.8, "ωB97M-V": 1.0}, "spread_in_decades": 0.9}]}, {"of": "Backwards from the path's end over the saddle.", "rates": [{"celsius": 700, "log10_per_second": {"r²SCAN+rVV10": -3.0, "CCSD(T) on a cluster": -3.9, "HSE06-D3(BJ)": -3.8, "rev-vdW-DF2": -1.9, "RPBE": -1.6, "ωB97M-V": -4.0}, "spread_in_decades": 2.1}, {"celsius": 900, "log10_per_second": {"r²SCAN+rVV10": -0.2, "CCSD(T) on a cluster": -0.9, "HSE06-D3(BJ)": -0.8, "rev-vdW-DF2": 0.8, "RPBE": 1.0, "ωB97M-V": -1.0}, "spread_in_decades": 1.8}, {"celsius": 1100, "log10_per_second": {"r²SCAN+rVV10": 1.9, "CCSD(T) on a cluster": 1.2, "HSE06-D3(BJ)": 1.3, "rev-vdW-DF2": 2.6, "RPBE": 2.9, "ωB97M-V": 1.2}, "spread_in_decades": 1.4}]}]}, "notes": ["N143–H144 parted between intermediate 1 and the path's end, along a rough scan that rose by 0.01 eV at most and stayed below the highest saddle.", "Where two minima follow each other on the path, the saddle between them wasn't located. They can differ in conformation or in bonding."], "states": {"about": "All of these are r²SCAN+rVV10's, unless a key names another method. An atom's number is its place in the cell, and a bonded neighbour is any atom within about 1.3 times the sum of the covalent radii, which at a saddle can be a mere contact. Energies count from the surface before the step, with any arriving gas far away. An imaginary wavenumber is from DFT's curvature along a direction that the optimiser's model gave, so its size is a lower limit. Stiff vibrations are the harmonic ones above 1300 cm⁻¹, of the atoms around the reacting bonds alone. A slab's gap and edges are those of the whole thin slab at its k-points, surface states and underside included, so they aren't the material's own. Those points omit Γ, so they can overstate even the slab's gap, and serve only to compare states. Where a molecule has no bound empty level, its LUMO is a state of its box. The dipole is the whole cell's, and is positive where its positive end is on top.", "in_order": [{"state": "the surface before the step", "is": "a minimum", "stiff_vibrations_per_cm": [1385], "bonded_neighbours_Å": {"C6": "C7 1.39, C26 1.52, C22 1.52", "C7": "C6 1.39, C27 1.52, C23 1.52"}, "bader_charges_e": {"C6": -0.1, "C7": -0.1}, "gap_eV": {"r²SCAN+rVV10": 2.7, "HSE06-D3(BJ)": 3.6}, "band_edges_from_the_vacuum_eV": {"r²SCAN+rVV10": {"highest_filled": -4.63, "lowest_empty": -1.93}, "HSE06-D3(BJ)": {"highest_filled": -5.03, "lowest_empty": -1.43}}, "dipole_e_Å": -0.06}, {"state": "the arriving gas", "is": "a molecule of NH₃", "lengths_Å": {"N143–H144": 1.01}, "stiff_vibrations_per_cm": [1670, 1671, 3473, 3592, 3595], "bonded_neighbours_Å": {"N143": "H144 1.01, H145 1.01, H146 1.01", "H144": "N143 1.01"}, "bader_charges_e": {"N143": -1.05, "H144": 0.35}, "homo_lumo_gap_eV": {"r²SCAN+rVV10": 6.23, "HSE06-D3(BJ)": 6.76}}, {"state": "the path's start", "is": "a minimum", "energy_eV": -0.23, "lengths_Å": {"N143–C7": 3.34, "H144–C6": 3.08, "N143–H144": 1.02}, "stiff_vibrations_per_cm": [1381, 1658, 1672, 3399, 3529, 3575], "bonded_neighbours_Å": {"C6": "C7 1.39, C22 1.52, C26 1.52", "C7": "C6 1.39, C27 1.52, C23 1.52", "N143": "H145 1.01, H146 1.01, H144 1.02", "H144": "N143 1.02"}, "bader_charges_e": {"C6": -0.1, "C7": -0.11, "N143": -1.08, "H144": 0.37, "sum over the atoms from the gas": -0.02}, "gap_eV": {"r²SCAN+rVV10": 2.62, "HSE06-D3(BJ)": 3.53}, "dipole_e_Å": 0.0}, {"state": "the saddle", "is": "a saddle", "energy_eV": 0.32, "lengths_Å": {"N143–C7": 1.95, "H144–C6": 2.51, "N143–H144": 1.02}, "angles_deg": {"H144–N143–C7": 94, "N143–H144–C6": 94}, "imaginary_wavenumber_per_cm": 299, "stiff_vibrations_per_cm": [1598, 1642, 3370, 3531, 3558], "bonded_neighbours_Å": {"C6": "C7 1.47, C22 1.54, C26 1.54", "C7": "C6 1.47, C27 1.53, C23 1.53", "N143": "H146 1.02, H145 1.02, H144 1.02", "H144": "N143 1.02"}, "bader_charges_e": {"C6": -0.2, "C7": 0.02, "N143": -1.0, "H144": 0.42, "sum over the atoms from the gas": 0.2}, "gap_eV": {"r²SCAN+rVV10": 2.38, "HSE06-D3(BJ)": 2.77}, "dipole_e_Å": 0.25}, {"state": "intermediate 1", "is": "a minimum", "energy_eV": 0.06, "lengths_Å": {"N143–C7": 1.53, "H144–C6": 2.11, "N143–H144": 1.06}}, {"state": "the path's end", "is": "a minimum", "energy_eV": -2.9, "lengths_Å": {"N143–C7": 1.46, "H144–C6": 1.09, "N143–H144": 2.56}, "stiff_vibrations_per_cm": [1316, 1643, 3050, 3516, 3591], "bonded_neighbours_Å": {"C6": "H144 1.09, C22 1.54, C26 1.54, C7 1.63", "C7": "N143 1.46, C27 1.56, C23 1.56, C6 1.63", "N143": "H145 1.01, H146 1.01, C7 1.46", "H144": "C6 1.09"}, "bader_charges_e": {"C6": 0.01, "C7": 0.36, "N143": -1.06, "H144": -0.01, "sum over the atoms from the gas": -0.37}, "gap_eV": {"r²SCAN+rVV10": 4.46, "HSE06-D3(BJ)": 4.84}, "dipole_e_Å": -0.01}]}, "structures": {"about": "Positions in Å of the reacting groups and the atoms that hold them, with the vacuum along +z. The slab is periodic in its plane, so two bonded atoms may be printed a cell apart. The minima and saddles are r²SCAN+rVV10's.", "the path's start": "C6 4.34 3.77 12.05; C7 5.73 3.77 12.05; C22 3.86 2.49 11.40; C23 6.20 2.49 11.40; C26 3.86 5.06 11.40; C27 6.20 5.06 11.40; N143 7.04 3.74 15.13; H144 6.43 3.75 14.31; H145 6.73 4.50 15.73; H146 6.83 2.88 15.63", "the saddle": "C6 4.26 3.77 12.17; C7 5.72 3.77 12.08; C22 3.86 2.50 11.40; C23 6.20 2.49 11.40; C26 3.86 5.04 11.40; C27 6.20 5.05 11.39; N143 6.44 3.79 13.89; H144 5.53 3.84 14.33; H145 7.01 4.58 14.14; H146 6.92 2.93 14.15", "the path's end": "C6 4.20 3.77 12.17; C7 5.84 3.77 12.21; C22 3.86 2.50 11.38; C23 6.20 2.50 11.39; C26 3.86 5.04 11.38; C27 6.20 5.04 11.39; N143 6.34 3.78 13.58; H144 3.81 3.77 13.19; H145 6.95 4.58 13.75; H146 6.88 2.95 13.78"}, "run_times": ["relaxations with the learned potential PET-MAD and D3(BJ) (142 atoms): 45 s on 8 vCPUs (AMD EPYC).", "search for the step's paths with the learned potential PET-MAD and D3(BJ) (146 atoms): 1,781 s on 16 vCPUs (Intel Xeon).", "r²SCAN+rVV10 relaxation in our DFT code, with the learned potential PET-MAD choosing the steps, 5 runs (142 to 146 atoms): 35 to 321 s each on 16 vCPUs (AMD EPYC, Intel Xeon).", "r²SCAN+rVV10 single point in our DFT code, with a search for lower electronic states, 9 runs (142 to 146 atoms): 59 to 452 s each on 16 vCPUs (AMD EPYC, AMD EPYC 9755, Intel Xeon).", "r²SCAN+rVV10 relaxation of a molecule in our DFT code, with the learned potential PET-MAD choosing the steps (4 atoms): 12 s on 8 vCPUs (AMD EPYC).", "r²SCAN+rVV10 single point of a molecule in our DFT code, with a search for lower electronic states (4 atoms): 13 s on 8 vCPUs (AMD EPYC).", "r²SCAN+rVV10 search for saddles and their ends in our DFT code, with the learned potential PET-MAD choosing the steps (146 atoms): 1,244 s on 16 vCPUs (Intel Xeon).", "search for the lowest product with the learned potential PET-MAD and D3(BJ) (146 atoms): 306 s on 16 vCPUs (Intel Xeon).", "rev-vdW-DF2 single point in our DFT code, with a search for lower electronic states, 2 runs (142 to 146 atoms): 47 to 162 s each on 16 vCPUs (AMD EPYC, Intel Xeon).", "RPBE single point in our DFT code, with a search for lower electronic states, 2 runs (142 to 146 atoms): 75 to 77 s each on 16 vCPUs (AMD EPYC, AMD EPYC 9755).", "HSE06-D3(BJ) single point in our DFT code, with a search for lower electronic states, 2 runs (142 to 146 atoms): 19 to 21 s each on one H100.", "ωB97M-V single point in our DFT code, with a search for lower electronic states, 2 runs (142 to 146 atoms): 33 to 36 s each on one H100.", "rev-vdW-DF2 single point of a molecule in our DFT code, with a search for lower electronic states (4 atoms): 10 s on 8 vCPUs (AMD EPYC).", "RPBE single point of a molecule in our DFT code, with a search for lower electronic states (4 atoms): 6 s on 8 vCPUs (AMD EPYC).", "HSE06-D3(BJ) single point of a molecule in our DFT code, with a search for lower electronic states (4 atoms): 11 s on 8 vCPUs (AMD EPYC).", "ωB97M-V single point of a molecule in our DFT code, with a search for lower electronic states (4 atoms): 32 s on 8 vCPUs (AMD EPYC).", "rev-vdW-DF2 single points on 3 structures in our DFT code, with a search for lower electronic states (146 atoms): 314 s on 16 vCPUs (Intel Xeon).", "RPBE single points on 3 structures in our DFT code, with a search for lower electronic states (146 atoms): 154 s on 16 vCPUs (AMD EPYC).", "HSE06-D3(BJ) single points on 3 structures in our DFT code, with a search for lower electronic states (146 atoms): 56 s on one H100.", "ωB97M-V single points on 3 structures in our DFT code, with a search for lower electronic states (146 atoms): 105 s on one H100.", "r²SCAN+rVV10 force constants by finite differences in our DFT code, 4 runs (142 to 146 atoms): 422 to 1,213 s each on 16 vCPUs (AMD EPYC, Intel Xeon).", "r²SCAN+rVV10 force constants by finite differences in our DFT code (4 atoms): 40 s on 8 vCPUs (AMD EPYC).", "single points of a molecule or a capped cluster in HSE06-D3(BJ), ωB97M-V, r²SCAN+rVV10, in a triple-zeta basis, in our DFT code, 5 runs (4 to 25 atoms): 6 to 21 s each on 8 vCPUs (AMD EPYC, AMD EPYC 9755).", "CCSD(T) of a molecule or a capped cluster in a triple-zeta basis, with MP2 in a quadruple-zeta one, in our DFT code, 4 runs (21 to 25 atoms): 200 to 399 s each on 16 vCPUs (AMD EPYC, Intel Xeon).", "CCSD(T) of a molecule or a capped cluster in a triple-zeta basis, with MP2 in a quadruple-zeta one, in our DFT code (4 atoms): 5 s on 8 vCPUs (AMD EPYC)."]}